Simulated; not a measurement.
{"film": "Mo3Si", "face": "Mo₃Si(110)", "precursor": "MoI4", "co_reactants": ["SiH4"], "about": "A calculated cycle of thermal atomic layer deposition (ALD), in growth on one face of the film itself, so it says nothing of nucleation on another material. Its values are calculated, and use a measurement only where they say so. The precursor and the process may never have been tried, and volatility wasn't calculated. * marks an adsorbed species, (g) a gas and (s) a solid. Formulas show which atoms are joined, and no multiple bonds.", "caveat": "In rev-vdW-DF2's tests of this slab with Cl, CO and an adatom, a finer k-mesh than the energies' moved an energy of adsorption by up to 0.008 eV (0.5%), a wider cell (where the site was the same) by 0.005 eV (0.3%), and more held layers by 0.05 eV (3.1%), where the percentages are of those energies' mean size.", "series": ["Thermal ALD on Mo₃Si(110) with SiH4, in which the metal's precursor changes", "Thermal ALD on Mo₃Si(110) from MoI4, in which the co-reactant changes", "Thermal ALD from MoI4 and SiH4, in which the film or its face changes"], "conditions": "MoI4 at 10 Pa for 2 s, then SiH4 at 100 Pa for 10 s, each followed by 5 s in vacuum.", "method": {"slab": "The slab was cut from the crystal at rev-vdW-DF2's lattice (a = 4.891 Å), and is 6.7 Å thick, with its lowest 44% of atoms held and Si outermost. In rev-vdW-DF2 it had the lowest surface energy of 15 endings of 5 low-index faces that aren't polar, each in its smallest cell, at chemical potentials midway between those of the film's equilibria with its two neighbouring solids.", "dft": "Plane-wave PAW DFT in our DFT code. Each adsorbed fragment and each step was calculated alone on a slab about 11 to 14 Å wide. Learned potentials proposed poses and paths, and rev-vdW-DF2 gave the structures and the adsorbates' harmonic vibrations. r²SCAN+rVV10, optB88-vdW and RPBE are single points on those. optB88-vdW is close kin to rev-vdW-DF2, so their agreement shows little. RPBE has no dispersion, and can leave a molecule unbound on those structures, which acts as a false barrier to its landing, so its kinetics means little for bulky precursors.", "network": "The steps were listed by rule: the loss of each ligand, the scissions of small fragments, chosen transfers of H and of ligands, and the ways to volatile products. A step outside that list may be faster. A metal complex or silane that any of our cycles doses is taken only in the pose in which it lands, even where a step makes it on the face. Some have a form that is lower by 0.2 to about 2 eV, so such a step can be far too slow.", "rates": "Harmonic transition-state theory, on the adsorbates' own modes less a saddle's lowest, with those under 50 cm⁻¹ raised to that, and ideal gases with their full entropy. There's no tunnelling, and equivalent paths count once. Diffusion and a molecule's landing in its adsorbed state are assumed to have no barrier. An atom joins or leaves a solid, with no barrier, as a bare adatom. On a flat face a lone one usually lies well above the solid, so the last ligand may leave more easily at a real step or island. A metal atom can also do so with one of the face's O, as at a kink, and in a further run with one halogen. Either can give etching, which may or may not be real. Where DFT's layers of a compound film's own elements, or of Al or Zn, gather into islands, atoms also pass straight between those and the solids, which can speed etching as well as growth, though a step's values are a lone adatom's. Other atoms first have to leave theirs.", "simulation": "Our own mean-field rate equations, with 15 sites a nm² and nothing fitted to measurements, ran from the clean face for up to 100 cycles. Residues can go on building up for thousands, so even a growth that isn't marked as still changing may later fall, or stop. By-products never return, one with a metal, Si or B but no C or H leaves no faster than its vapour pressure in that functional allows (where it isn't also a reactant, and the calculated solids and 100 Pa of O2 can make it up; RPBE's is often many powers of ten above the others', and can give false etching), and the face keeps its structure. In a cycle, residues stay on top and block the face, and a solid that their chemical potentials favour is only noted. The precursor was also run by itself, on the steps that all its cycles on this face share, and once more with its metal's carbides, nitrides, oxides and phosphides free to grow and one atomic layer of the film within reach. Any carbon of its own can also become graphite, with no barrier, in a third such run, and in no other. In those three its own O, and its N except on a nitride, are crowded as its other fragments are. No other solid has a surface of its own, so the model can miss the growth of an oxide that ends a real window. The cycles ended sooner only where they repeated exactly, or were very slow to integrate. Any others are marked as still changing if their deposit varied by over 5% plus 0.005 atoms a nm² in the last 30, unless they swing. A swing's mean can depend on the time steps. The metal and each calculated compound of the film's two elements can grow, with no barrier to nucleation or to mixing, though a bare metal atom reaches a compound only through its pure solid, and one atomic layer of the earlier film can react in each cycle, or in the whole of a reactant's run by itself. Many windows rest on that depth. Si or B that nothing takes up stays adsorbed, so its dose limits itself by assumption. Bare foreign adatoms that are under 1e-20 a site name no solid, unless the face also holds islands of them, or bare carbon chains.", "crowding": "A fragment's binding weakens as in DFT's layers of it, or of one with the same two or more atoms other than H, and steeply beyond the densest, which a small cell can make too sharp for a large ligand. Any other, and NH3, is raised by the layer's spreading pressure times its van der Waals footprint, and if it's volatile by at most its binding. Any attraction in DFT's layers is left out, unless single atoms gather into islands. A gas with a calculated vapour pressure counts as volatile above 1e-4 Pa, a sharp switch that can itself start or stop the growth. Only this cycle's own layers lend their curves, so another cycle on this face may crowd the same fragment differently. A molecule that may lie on top of the layer takes almost no room, so one that evaporates slowly can pile up past a layer. A metal complex's saddle is raised as its reactants are, and any other by the mean of its two sides. There are no hydrogen bonds between unlike species, so NH3 and H2O are hindered too much. In 5678 of our rev-vdW-DF2 calculations of a fragment or a saddle in a layer of another, made after this rule was chosen, the mean rise was 0.52 eV, and 0.80 eV by this rule, whose mean error was 0.50 eV (77% of the rises' mean size). 40% of those layers were of O, CO, Cl or F, and 75% on pure metals. A full layer can jam, since a step's products need their whole size in it, which can give a false lack of growth. Growth can be very sensitive to those sizes: making one residue 7% smaller cut one cycle's a hundredfold, and giving fragments that differ only in H their own sizes, in place of one, moved some onsets by over 200 K, in several functionals alike. The model also assumes that H crowds only H, that bare metal atoms crowd only each other, that a co-reactant's own O, N, halogen, Si, B, Al or Zn species crowd only each other (but for O beside a halide or oxide precursor), and that all the rest crowd each other. In DFT's layers those groups do crowd each other. The assumption stands in for a real layer's defects and for reactions on top of it, so the groups' amounts can add up to more than a real face holds. One further run has a single group."}, "checks_against_measurements": ["This model missed our pass mark against published processes (70% of each outcome right, and temperatures within 50 K, better than guessing their median and 75% in order). So did an earlier version, whose cases guided its changes. It ran at its own doses, on flat faces, and is fitted to no case, but wasn't built blind to any. Growth counted, self-limited or not, at any temperature that the paper tried, unless one foreign solid stayed favoured. The figures are rev-vdW-DF2's. Its new cases are too few for a pass. Of 6 processes that grew the metal, it grew it in 3, but all of those are just old cases with one more dose. In 6 that grew an oxide or a nitride, it grew no metal, but nothing else either. For 7 precursors, its temperatures of decomposition were a mean 219 K from the published ones (42% of the absolute temperature; +162 K with its sign), or 120 K (23%; +40 K) if their carbon can become graphite, against 85 K for guessing their median. Many of the published ones are only upper bounds, and one is disputed. On the old cases, which are no test of the changes, it grew the metal in 19 of the 24 that did (RPBE in 4, and rev-vdW-DF2 in 2 if every adsorbate crowds every other), and wrongly in 3 of the 11 that didn't. It was off by 78 K (16%; +58 K) in 18 lowest reported temperatures of growth, against 47 K for guessing, and by 267 K (50%; +255 K) in 8 of decomposition, or 126 K (24%; +37 K) with graphite, against 86 K. Temperatures outside 50 to 650 °C count as those ends, and without graphite 9 of the 15 precursors didn't decompose below 650 °C. Most of the processes that grew the metal burn the ligands of Ru, Rh or Ir, and none confirms the model's growth from a chloride, or of a silicide or an aluminide.", "Against the tabulated enthalpies of 26 whole reactions of 12 precursors (halides, carbonyls and RuO₄), for each molecule of precursor, the mean absolute error was 1.57 eV (47% of the mean size) in rev-vdW-DF2, 1.59 (47%) in r²SCAN+rVV10, 1.94 (57%) in optB88-vdW and 1.76 (52%) in RPBE. Every one was too far uphill in every method, so the methods' spread doesn't show this error. VASP repeated three of them in all but RPBE, and was a further 0.05 to 0.36 eV uphill (2% to 13% of the error). In rev-vdW-DF2, 93 differences between them of over 0.3 eV (5.1 on average) were 15% off, and 95% had the right sign. So rev-vdW-DF2 missed our pass mark (0.5 eV and 15%). For 3 that burn two precursors' ligands, the mean absolute error was 5.53 eV (8.9% of the mean size) in rev-vdW-DF2, 4.46 (7.1%) in r²SCAN+rVV10, 5.67 (9.1%) in optB88-vdW and 4.88 (7.8%) in RPBE. So rev-vdW-DF2 missed our pass mark (the same).", "Against 15 barriers of small molecules on Ru, Rh, Ir and NiAl, derived from measurements (three are those of functionals that match molecular beams, one of them RPBE), the mean absolute error was 0.41 eV (46% of the mean size) in rev-vdW-DF2, 0.50 (55%) in r²SCAN+rVV10, 0.35 (39%) in optB88-vdW and 0.16 (18%) in RPBE. On average rev-vdW-DF2 put the 7 from the gas 0.56 eV (77%) too low, the 5 splittings on the surface 0.29 eV (31%) too low and the 3 recombinations 0.28 eV (22%) too high. In rev-vdW-DF2, 29 differences between them of over 0.2 eV (0.87 on average) were 58% off, and 86% had the right sign. So rev-vdW-DF2 missed our pass mark (0.2 eV and 25%, with differences under 50% off and 85% right in sign). RPBE met it. Trends between faces are barely tested. No measured case had a halogen, a precursor or a large ligand, or was on Mo or a silicide.", "Against 9 binding energies of H, O and small molecules on Ru, Rh and Ir, derived from measurements, the mean absolute error was 0.33 eV (29% of the mean size) in rev-vdW-DF2, 0.49 (43%) in r²SCAN+rVV10, 0.33 (29%) in optB88-vdW and 0.29 (25%) in RPBE. In rev-vdW-DF2, all of them were too strong. RPBE's error is mostly that of NH₃ and two alkanes, which it binds too weakly or not at all. In rev-vdW-DF2, 7 differences between them of over 0.2 eV (0.61 on average) were 25% off, and 100% had the right sign. So rev-vdW-DF2 missed our pass mark (0.2 eV and 25%, with differences under 50% off and 85% right in sign). Trends between faces are barely tested. No measured case had a halogen, a precursor or a large ligand, or was on Mo or a compound."], "this_network": {"fragments": 25, "steps": {"with a saddle": 25, "with no saddle on their lowest proposed path": 2, "with an estimated top": 6, "dropped, since a fragment of theirs falls apart by itself": 1}, "layers": 6}, "how_steps_are_given": "Each functional's list is the reaction energy and the barrier (electronic, in eV), and log10 of the rate constant per second at 200, 300 and 400 °C. All are for the bare face, and count from reactants that lie apart, so crowding changes them. A rate is the constant times each reactant's coverage, and a landing's is for one site at its dose's pressure. The bonds and the prefactor are rev-vdW-DF2's, and the prefactor goes with the electronic barrier at 300 °C. The lists of fastest steps rank only scissions, chosen transfers and desorption, and not additions or most other reverse steps, which may be faster.", "cycle": {"simulation": "rev-vdW-DF2's at 125 °C", "outcome": "self-limited growth, off the film's composition", "its last cycle's balance for each Mo atom, to two figures, without traces but with side reactions, which an endless supply of gas can make huge": "MoI4(g) + 3.3 SiH4(g) → MoSi2(s) + 0.73 SiI4(g) + 0.54 SiI2(g) + 6.5 H2(g)", "doubt": "For its gases to leave at 125 °C, the model's crowding has to weaken their binding: SiI4's by at least 1.0 eV and SiI2's by at least 1.5 eV. On a real face they may stay, or react in another way.", "route": "One closed route along that cycle's net flows, for one unit of MoSi2. Others run beside it, so its net reaction needn't be the balance.", "net": {"reaction": "MoI4(g) + 3 SiH4(g) → MoSi2(s) + SiI4(g) + 6 H2(g)", "electronic energy, and free energy at 200, 300 and 400 °C with each gas at 1 bar, in eV": {"rev-vdW-DF2": [-3.53, -4.9, -5.15, -5.41], "r²SCAN+rVV10": [-3.24, -4.61, -4.86, -5.12], "optB88-vdW": [-2.84, -4.21, -4.46, -4.72], "RPBE": [-2.59, -3.95, -4.2, -4.47]}, "agreement": "The functionals agree on the sign at 300 °C, where they differ by up to 0.95 eV, or 20% of its mean size.", "by_other_methods": {"about": "Enthalpy at 298 K, partly from measurement. The gases and the solid's free atoms are in each method, in Gaussians, with rev-vdW-DF2's vibrations. The atoms condense by their elements' measured enthalpies of sublimation (CRC Handbook, 2000), and a compound forms from its elements in rev-vdW-DF2. It has no spin–orbit coupling, whose lowering of a heavy atom would put deposition further downhill. No rate or simulation uses it. Against the tabulated enthalpies of 12 reductions of gaseous halides and oxides by H₂, the mean absolute error was 0.46 eV (20% of the mean size) in ωB97M-V, 0.55 (23%) in ωB97M(2) and 0.35 (15%) in CCSD(T). So ωB97M-V missed our pass mark (0.5 eV and 15%). On the 26 reactions by which the slabs' methods were checked, the mean absolute error was 0.72 eV (21% of the mean size) in ωB97M-V, 0.85 (25%) in ωB97M(2) and 0.32 (9.4%) in CCSD(T). On the 3 that burn ligands, the mean absolute error was 1.68 eV (2.7% of the mean size) in ωB97M-V, 1.68 (2.7%) in ωB97M(2) and 0.32 (2.1%) in CCSD(T) (on the 1 that gave a value). No scored case had Rh or Ir.", "enthalpy_at_25_°C_eV": {"CCSD(T)": -4.49, "ωB97M-V": -4.57, "ωB97M(2)": -4.01}}}, "doses": [{"dose": "MoI4", "sum": "MoI4(g) + 8/5 Si* → 1/5 Mo5Si3(s) + SiI4(g)", "steps": [{"step": "MoI4(g) → MoI4*", "rev-vdW-DF2": [-4.06, 0.0, 3.5, 3.5, 3.4], "r²SCAN+rVV10": [-3.8, 0.0, 3.5, 3.5, 3.4], "optB88-vdW": [-3.94, 0.0, 3.5, 3.5, 3.4], "RPBE": [-2.04, 0.0, 3.5, 3.5, 3.4]}, {"step": "MoI4* → MoI3* + I*, with no saddle by assumption", "note": "Many starts of MoI4* fell apart as they relaxed on the learned potential PET-MAD, so the simulation lets it split and rejoin with no saddle, beside any path that has one. DFT didn't test that.", "reaction_energy_eV": {"rev-vdW-DF2": -0.88, "r²SCAN+rVV10": -0.88, "optB88-vdW": -0.81, "RPBE": -0.79}}, {"step": "MoI3* → MoI2* + I*", "rev-vdW-DF2": [0.12, 0.26, 9.5, 9.9, 10.3], "r²SCAN+rVV10": [0.13, 0.29, 9.2, 9.7, 10.1], "optB88-vdW": [0.12, 0.23, 9.8, 10.2, 10.5], "RPBE": [-0.01, 0.2, 10.1, 10.4, 10.7], "bonds_at_the_saddle": "Mo–I 4.18 Å", "log10_prefactor": 12.2}, {"step": "MoI2* → MoI* + I*", "rev-vdW-DF2": [0.47, 0.5, 7.4, 8.3, 9.0], "r²SCAN+rVV10": [0.5, 0.54, 6.9, 7.9, 8.6], "optB88-vdW": [0.45, 0.47, 7.7, 8.6, 9.2], "RPBE": [0.22, 0.33, 9.2, 9.8, 10.2], "bonds_at_the_saddle": "Mo–I 3.88 Å", "log10_prefactor": 12.7}, {"step": "MoI* → Mo* + I*", "rev-vdW-DF2": [0.73, 0.9, 2.8, 4.5, 5.7], "r²SCAN+rVV10": [0.82, 0.95, 2.3, 4.0, 5.3], "optB88-vdW": [0.76, 0.91, 2.7, 4.4, 5.6], "RPBE": [0.89, 0.99, 1.9, 3.7, 5.0], "bonds_at_the_saddle": "Mo–I 3.90 Å", "log10_prefactor": 12.4}, {"step": "Mo* → Mo(s)", "reaction_energy_eV": {"rev-vdW-DF2": -1.19, "r²SCAN+rVV10": -1.27, "optB88-vdW": -1.19, "RPBE": -1.09}}, {"step": "1/2 Mo(s) + Si* → 1/2 MoSi2(s)", "times": "2", "reaction_energy_eV": {"rev-vdW-DF2": -0.33, "r²SCAN+rVV10": -0.4, "optB88-vdW": -0.3, "RPBE": -0.4}}, {"step": "5/7 MoSi2(s) → 1/7 Mo5Si3(s) + Si*", "times": "7/5", "reaction_energy_eV": {"rev-vdW-DF2": 0.2, "r²SCAN+rVV10": 0.25, "optB88-vdW": 0.17, "RPBE": 0.26}}, {"step": "Si* + I* → SiI*", "rev-vdW-DF2": [0.41, 0.57, 6.0, 7.1, 7.8], "r²SCAN+rVV10": [0.35, 0.51, 6.6, 7.6, 8.2], "optB88-vdW": [0.34, 0.57, 5.9, 7.0, 7.8], "RPBE": [0.11, 0.4, 7.8, 8.6, 9.1], "bonds_at_the_saddle": "Si–I 2.52 Å", "log10_prefactor": 12.1}, {"step": "SiI* + I* → SiI2*", "note": "Its lowest proposed path only rose, with no saddle, so the barrier is a lower bound for that path.", "rev-vdW-DF2": [-0.02, 0.0, 12.6, 12.6, 12.6], "r²SCAN+rVV10": [0.19, 0.23, 10.1, 10.6, 10.8], "optB88-vdW": [-0.04, 0.0, 12.8, 12.7, 12.7], "RPBE": [0.31, 0.35, 8.9, 9.5, 9.9], "log10_prefactor": 12.6}, {"step": "SiI2* + I* → SiI3*", "rev-vdW-DF2": [0.14, 0.3, 9.0, 9.5, 9.9], "r²SCAN+rVV10": [0.03, 0.21, 9.9, 10.3, 10.6], "optB88-vdW": [0.1, 0.27, 9.3, 9.8, 10.2], "RPBE": [-0.05, 0.13, 10.8, 11.0, 11.2], "bonds_at_the_saddle": "Si–I 3.35 Å", "log10_prefactor": 12.2}, {"step": "SiI3* + I* → SiI4*, with no saddle by assumption", "note": "Many starts of SiI4* fell apart as they relaxed on the learned potential PET-MAD, so the simulation lets it split and rejoin with no saddle, beside any path that has one. DFT didn't test that.", "reaction_energy_eV": {"rev-vdW-DF2": 0.56, "r²SCAN+rVV10": 0.56, "optB88-vdW": 0.56, "RPBE": 0.63}}, {"step": "SiI4* → SiI4(g)", "rev-vdW-DF2": [2.56, 2.56, -9.3, -4.7, -1.6], "r²SCAN+rVV10": [2.46, 2.46, -8.3, -3.9, -0.9], "optB88-vdW": [2.56, 2.56, -9.3, -4.8, -1.6], "RPBE": [0.92, 0.92, 8.1, 9.7, 10.7], "log10_prefactor": 17.7}]}, {"dose": "SiH4", "sum": "1/5 Mo5Si3(s) + 3 SiH4(g) → MoSi2(s) + 6 H2(g) + 8/5 Si*", "steps": [{"step": "SiH4(g) → SiH4*", "times": "3", "rev-vdW-DF2": [-1.39, 0.0, 5.2, 5.1, 5.1], "r²SCAN+rVV10": [-1.52, 0.0, 5.2, 5.1, 5.1], "optB88-vdW": [-1.25, 0.0, 5.2, 5.1, 5.1], "RPBE": [-0.84, 0.0, 5.2, 5.1, 5.1]}, {"step": "SiH4* → SiH3* + H*", "times": "3", "rev-vdW-DF2": [0.13, 0.2, 11.7, 12.0, 12.2], "r²SCAN+rVV10": [0.06, 0.23, 11.3, 11.7, 12.0], "optB88-vdW": [0.25, 0.25, 10.9, 11.4, 11.7], "RPBE": [0.23, 0.23, 11.1, 11.5, 11.9], "bonds_at_the_saddle": "Si–H 2.41 Å", "log10_prefactor": 13.8}, {"step": "SiH3* → SiH2* + H*", "times": "3", "rev-vdW-DF2": [0.09, 0.1, 11.9, 12.1, 12.3], "r²SCAN+rVV10": [0.13, 0.13, 11.4, 11.7, 12.0], "optB88-vdW": [0.1, 0.1, 11.8, 12.0, 12.2], "RPBE": [0.14, 0.14, 11.3, 11.6, 11.9], "bonds_at_the_saddle": "Si–H 2.32 Å", "log10_prefactor": 13.0}, {"step": "SiH2* → SiH* + H*", "times": "3", "rev-vdW-DF2": [0.23, 0.23, 10.7, 11.2, 11.5], "r²SCAN+rVV10": [0.19, 0.19, 11.1, 11.5, 11.8], "optB88-vdW": [0.29, 0.29, 10.1, 10.6, 11.1], "RPBE": [0.28, 0.28, 10.1, 10.7, 11.1], "bonds_at_the_saddle": "Si–H 2.43 Å", "log10_prefactor": 13.2}, {"step": "SiH* → Si* + H*", "times": "3", "rev-vdW-DF2": [0.02, 0.29, 10.3, 10.8, 11.1], "r²SCAN+rVV10": [0.04, 0.39, 9.2, 9.9, 10.3], "optB88-vdW": [0.14, 0.35, 9.6, 10.2, 10.6], "RPBE": [0.16, 0.37, 9.5, 10.1, 10.5], "bonds_at_the_saddle": "Si–H 1.86 Å", "log10_prefactor": 13.3}, {"step": "1/7 Mo5Si3(s) + Si* → 5/7 MoSi2(s)", "times": "7/5", "reaction_energy_eV": {"rev-vdW-DF2": -0.2, "r²SCAN+rVV10": -0.25, "optB88-vdW": -0.17, "RPBE": -0.26}}, {"step": "2 H* → H2*", "times": "6", "rev-vdW-DF2": [-0.2, 0.04, 13.0, 13.1, 13.1], "r²SCAN+rVV10": [-0.16, 0.1, 13.0, 13.1, 13.1], "optB88-vdW": [-0.27, 0.0, 13.0, 13.1, 13.1], "RPBE": [-0.3, 0.0, 13.0, 13.1, 13.1], "bonds_at_the_saddle": "H–H 1.39 Å", "log10_prefactor": 13.4}, {"step": "H2* → H2(g)", "times": "6", "rev-vdW-DF2": [0.38, 0.38, 11.6, 12.2, 12.5], "r²SCAN+rVV10": [0.45, 0.45, 10.9, 11.5, 12.0], "optB88-vdW": [0.32, 0.32, 12.2, 12.6, 12.9], "RPBE": [0.16, 0.16, 13.0, 13.1, 13.1], "log10_prefactor": 15.5}]}]}, "competing_reactions": {"fastest_steps_of_each_reactant_and_ligand": {"MoI4*": [{"step": "MoI4* → MoI3* + I*, with no saddle by assumption", "values": "as above"}, {"step": "MoI4* → MoI3* + I*", "rev-vdW-DF2": [-0.88, 0.27, 9.9, 10.4, 10.8], "r²SCAN+rVV10": [-0.88, 0.3, 9.7, 10.2, 10.6], "optB88-vdW": [-0.81, 0.27, 10.0, 10.5, 10.9], "RPBE": [-0.79, 0.33, 9.3, 9.9, 10.3], "bonds_at_the_saddle": "Mo–I 3.29 Å", "log10_prefactor": 12.9}, {"step": "MoI4* + Si* → MoI3* + SiI*", "note": "Its top isn't a converged saddle, but is held where a learned potential's was.", "rev-vdW-DF2": [-0.47, 0.46, 7.8, 8.7, 9.3], "r²SCAN+rVV10": [-0.52, 0.5, 7.4, 8.3, 9.0], "optB88-vdW": [-0.47, 0.44, 8.1, 8.9, 9.5], "RPBE": [-0.67, 0.46, 7.9, 8.7, 9.3], "log10_prefactor": 12.8}, {"step": "MoI4* → MoI4(g)", "rev-vdW-DF2": [4.06, 4.06, -23.5, -16.2, -11.1], "r²SCAN+rVV10": [3.8, 3.8, -20.8, -14.0, -9.2], "optB88-vdW": [3.94, 3.94, -22.3, -15.2, -10.2], "RPBE": [2.04, 2.04, -2.1, 1.5, 4.0], "log10_prefactor": 19.5}], "SiH4*": [{"step": "SiH4* → SiH3* + H*", "values": "as above"}, {"step": "SiH4* → SiH4(g)", "rev-vdW-DF2": [1.39, 1.39, 2.0, 4.5, 6.2], "r²SCAN+rVV10": [1.52, 1.52, 0.7, 3.4, 5.3], "optB88-vdW": [1.25, 1.25, 3.5, 5.7, 7.3], "RPBE": [0.84, 0.84, 8.0, 9.4, 10.4], "log10_prefactor": 16.8}, {"step": "SiH4* + I* → SiH3* + HI*", "rev-vdW-DF2": [1.11, 1.64, -3.1, 0.0, 2.1], "r²SCAN+rVV10": [1.11, 1.71, -3.9, -0.7, 1.6], "optB88-vdW": [1.19, 1.59, -2.5, 0.4, 2.5], "RPBE": [1.12, 1.64, -3.1, -0.1, 2.1], "bonds_at_the_saddle": "Si–H 4.40 Å, H–I 1.64 Å", "log10_prefactor": 14.4}]}, "the_precursor_alone": {"about": "One dose and purge of the precursor on the clean face at 400 °C, in rev-vdW-DF2's simulation.", "gases_given_off_less_taken_up_per_nm2": {"I2(g)": 13000, "MoI4(g)": -6600, "I(g)": 5.2, "SiI4(g)": 2.6, "MoI3(g)": 0.012}, "left_on_each_nm2": {"I*": 5.8}, "one_of_its_routes": "MoI4(g) → Mo(s) + 2 I2(g)", "steps": [{"step": "MoI4(g) → MoI4*", "values": "as above"}, {"step": "MoI4* → MoI3* + I*, with no saddle by assumption", "values": "as above"}, {"step": "MoI3* → MoI2* + I*", "values": "as above"}, {"step": "MoI2* → MoI* + I*", "values": "as above"}, {"step": "MoI* → Mo* + I*", "values": "as above"}, {"step": "2 I* → I2(g)", "times": "2", "note": "No minimum was found for I2*, whose pieces stand for it.", "rev-vdW-DF2": [2.89, 2.89, -14.8, -9.5, -5.9], "r²SCAN+rVV10": [3.02, 3.02, -16.2, -10.7, -6.9], "optB88-vdW": [2.9, 2.9, -14.9, -9.6, -6.0], "RPBE": [2.05, 2.05, -5.8, -2.2, 0.4], "log10_prefactor": 15.8}, {"step": "Mo* → Mo(s)", "values": "as above"}]}, "by_thermodynamics": {"about": "Each reactant's most favourable overall reaction by itself or with the film, whatever its rate, among the calculated solids and this network's gases, by rev-vdW-DF2's free energy at 300 °C.", "MoI4": {"reaction": "3/4 Mo3Si(s) + MoI4(g) → 1/4 Mo5Si3(s) + 2 MoI2(s)", "electronic energy, and free energy at 200, 300 and 400 °C with each gas at 1 bar, in eV": {"rev-vdW-DF2": [-2.58, -1.39, -1.16, -0.93], "r²SCAN+rVV10": [-2.49, -1.3, -1.07, -0.84], "optB88-vdW": [-2.72, -1.53, -1.3, -1.07], "RPBE": [-0.89, 0.3, 0.53, 0.76]}, "agreement": "The functionals disagree on the sign at 300 °C, where they differ by up to 1.83 eV, or 180% of its mean size."}, "SiH4": {"reaction": "5/4 Mo3Si(s) + SiH4(g) → 3/4 Mo5Si3(s) + 2 H2(g)", "electronic energy, and free energy at 200, 300 and 400 °C with each gas at 1 bar, in eV": {"rev-vdW-DF2": [-0.94, -1.47, -1.57, -1.67], "r²SCAN+rVV10": [-0.94, -1.47, -1.57, -1.67], "optB88-vdW": [-0.76, -1.29, -1.38, -1.49], "RPBE": [-0.76, -1.28, -1.38, -1.49]}, "agreement": "The functionals agree on the sign at 300 °C, where they differ by up to 0.19 eV, or 13% of its mean size."}}, "decomposition_in_the_gas": {"method": "Single points in Gaussian bases in our DFT code, on PBE0-D3(BJ) structures, for the single steps that a search with the learned potential OrbMol-v2 found likeliest. Saddles have transition-state theory's rates, and bonds that break without one a ceiling, from rejoining at every collision. The rates are for 10 Pa of the vapour in 100 Pa of N2, and are forward ones alone, so less is lost where the products rejoin. Surfaces, chains and routes of several steps aren't counted, and can be far faster. Against 5 measured rates of silanes' and aluminium alkyls' eliminations at high pressure, the rates were off by a mean factor of 18.1 in ωB97M-V, 19.8 in PBE0-D3(BJ) and 86.0 in r²SCAN-D4. As free-energy barriers, in ωB97M-V, 8 differences between them of over 0.2 eV (0.68 on average) were 29% off, and 100% had the right sign. So ωB97M-V missed our pass mark (tenfold, with differences under 50% off and 85% right in sign). No transition metal's rate was checked, nor the slowing at low pressure. These rates aren't in the simulation.", "MoI4": {"fastest_at_400_°C": "MoI4 → MoI3 + I", "doubts": ["Some of these results are doubtful; see the notes after them."], "log10 of a ceiling on the calculated channels' forward rate per second at 200, 300 and 400 °C": {"ωB97M-V": [-5.8, -2.7, -0.6], "PBE0-D3(BJ)": [-8.7, -5.0, -2.5], "r²SCAN-D4": [-10.2, -6.2, -3.5], "ωB97M(2)": [-9.8, -5.8, -3.2], "CCSD(T)": [-8.4, -4.8, -2.3]}, "notes_on_the_results": {"doubts": ["ωB97M-V's energy of MoI4 → MoI3 + I is 27 kJ/mol below CCSD(T)'s 251 (both electronic), so the main value is unsure."]}}, "SiH4": {"fastest_at_400_°C": "SiH4 → SiH2 + H2", "doubts": ["This molecule is one of the check's. At 837 °C and high pressure, ωB97M-V's rate for single molecules is 7.4 times too slow."], "log10 of the calculated channels' forward rate per second at 200, 300 and 400 °C": {"ωB97M-V": [-13.9, -9.4, -6.3], "PBE0-D3(BJ)": [-14.8, -10.2, -6.9], "r²SCAN-D4": [-15.2, -10.5, -7.2], "ωB97M(2)": [-14.9, -10.2, -7.0], "CCSD(T)": [-14.4, -9.8, -6.7]}}}}, "simulated_growth": {"about": "Simulated every 25 °C. Growth is the metal's atoms a nm² in the last cycle, and counts from 0.15. It's unlimited, as in chemical vapour deposition, if it's over 30 or if a dose of the precursor by itself still deposits over a quarter as much after 200 to 1,900 s of it, on the shared steps, which lack any traps or routes that this cycle's add. That deposit may then still be changing, by tenfold or more. What one reactant deposits otherwise is named at about that share, and etching is a net loss of the metal. Such rates assume an endless supply of gas. Self-limited growth needn't be saturated, since the cycle may clear the residues that stop a reactant by itself. A window is where growth is self-limited, the metal's share of the deposit is within 9 at.% of the film's, the precursor doesn't go on depositing with its residues, and no foreign solid is named. One is named only if it's favoured at the end of every dose (in unlimited growth, of the precursor's), among the elements and the incomplete set of compounds, nearly all binary, that were calculated. The face also has to hold over one atom a nm² of each of its foreign elements, even if only in whole ligands, so a solid may be favoured within a window too. Of several, the one that gains most for each of its atoms is named, though another may be more stable. Where the cycles swing, and no solid passes that test in all of them, one that passes it in over half of them is named. All four functionals put every checked deposition from a halide, a carbonyl or RuO4 too far uphill, by about half of its enthalpy's mean size, so a lack of growth, or etching, may be false even where they agree.", "doubt": "Any metal from the precursor by itself grows at this compound face's rates, though it would soon cover the face, so such growth may be false. MoI3 leaves as fast as its vapour pressure in the model allows at 425 to 450 °C in r²SCAN+rVV10. That rate is an upper bound, and the pressure can be several powers of ten off, so any etching, onset or end of growth there is unsure. In rev-vdW-DF2 MoI4's dose is over 10,000 times its vapour pressure at 50 to 75 °C, so it would probably just condense there. The model doesn't let it, so any growth there may be false. In rev-vdW-DF2 at 150 to 275 °C a dose converts or removes nearly all of the main solid in the one layer within reach, so with a deeper reach it might go on.", "rev-vdW-DF2": {"°C": [100, 150, 200, 250, 300, 350, 400], "Mo in a cycle": [7.0, 14, 20, 57, 320, 1600, 6600], "Si in a cycle": [14, 28, 40, 110, 640, 3200, 13000], "Mo from the precursor alone": [0, 0.18, 3.6, 41, 300, 1600, 6600]}, "r²SCAN+rVV10": {"outcomes": {"50 to 100 °C": "no growth of Mo3Si", "125 to 175 °C": "self-limited growth, off the film's composition", "200 to 275 °C": "self-limited growth, off the film's composition; a dose converts or removes nearly all of the main solid within reach, so the amounts may depend on that assumed depth", "300 to 350 °C": "unlimited growth, off the film's composition, with solid MoI2 favoured; a dose converts or removes nearly all of the main solid within reach, so the amounts may depend on that assumed depth", "375 to 425 °C": "unlimited growth, off the film's composition, with solid MoI2 favoured", "450 to 650 °C": "unlimited growth, off the film's composition"}, "°C": [100, 150, 200, 250, 300, 350, 400], "Mo in a cycle": [0.058, 0.81, 15, 18, 26, 79, 340], "Si in a cycle": [0.12, 1.6, 30, 36, 51, 160, 690], "Mo from the precursor alone": [0, 0.006, 0.054, 1.2, 10, 64, 330], "at_100_°C_where_the_cycles_give_no_growth": {"left_on_each_nm2": {"Si*": 18, "MoI3*": 1.9, "MoI2*": 0.63}, "most_limiting_step": "MoI* → Mo* + I*, in the dose and purge of MoI4. Its barrier on the bare face is 0.95 eV. Made ten times faster both ways, it raises the growth a few cycles later from 0.058 to 0.13, the most of 12 tried that pile up no residue. Over the last 20 of 200 more cycles the mean growth is 0.13 with that haste, and 0.058 without. It makes a bare adatom, which real growth may not need."}}, "optB88-vdW": {"outcomes": {"50 to 125 °C": "self-limited growth, off the film's composition", "150 to 225 °C": "self-limited growth, off the film's composition; a dose converts or removes nearly all of the main solid within reach, so the amounts may depend on that assumed depth", "250 to 300 °C": "unlimited growth, off the film's composition, with solid MoI2 favoured; a dose converts or removes nearly all of the main solid within reach, so the amounts may depend on that assumed depth", "325 to 450 °C": "unlimited growth, off the film's composition, with solid MoI2 favoured", "475 to 650 °C": "unlimited growth, off the film's composition"}, "°C": [100, 150, 200, 250, 300, 350, 400], "Mo in a cycle": [6.6, 13, 17, 33, 150, 760, 3200], "Si in a cycle": [13, 25, 34, 65, 300, 1500, 6500], "Mo from the precursor alone": [0, 0.056, 1.3, 17, 130, 740, 3200]}, "RPBE": {"outcomes": {"50 °C": "no growth of Mo3Si", "75 to 100 °C": "self-limited growth, off the film's composition", "125 to 150 °C": "self-limited growth, off the film's composition; a dose converts or removes nearly all of the main solid within reach, so the amounts may depend on that assumed depth", "175 to 225 °C": "unlimited growth, off the film's composition; a dose converts or removes nearly all of the main solid within reach, so the amounts may depend on that assumed depth", "250 to 650 °C": "unlimited growth, off the film's composition"}, "°C": [100, 150, 200, 250, 300, 350, 400], "Mo in a cycle": [3.6, 14, 40, 260, 1500, 6100, 18000], "Si in a cycle": [7.3, 28, 80, 520, 3000, 12000, 37000], "Mo from the precursor alone": [0.064, 2.2, 27, 240, 1500, 6100, 18000], "where_the_layer_swings_from_cycle_to_cycle_so_that_the_last_ones'_mean_is_given": "50 °C", "at_50_°C_where_the_cycles_give_no_growth": {"left_on_each_nm2": {"SiI*": 5.1, "MoI*": 5.0, "Si*": 2.0, "MoI2*": 0.14}}}, "rev-vdW-DF2, if every adsorbate crowds every other": {"50 °C": "no growth of Mo3Si, with solid MoI2 favoured", "75 to 100 °C": "no growth of Mo3Si", "125 to 175 °C": "self-limited growth, off the film's composition", "200 to 225 °C": "unlimited growth, off the film's composition", "250 °C": "unlimited growth, off the film's composition; a dose converts or removes nearly all of the main solid within reach, so the amounts may depend on that assumed depth", "275 to 325 °C": "unlimited growth, off the film's composition, with solid MoI2 favoured", "350 to 650 °C": "unlimited growth, off the film's composition"}, "rev-vdW-DF2, if a metal atom can join or leave the film with one halogen, as at a kink": {"50 to 75 °C": "self-limited growth, off the film's composition", "100 °C": "unlimited growth, off the film's composition, with solid MoI2 favoured; a dose converts or removes nearly all of the main solid within reach, so the amounts may depend on that assumed depth", "125 to 425 °C": "unlimited growth, off the film's composition, with solid MoI2 favoured", "450 to 650 °C": "unlimited growth, off the film's composition"}}, "one_simulated_cycle": {"about": "Cycle 6 of rev-vdW-DF2's simulation at 125 °C, on each nm². Only the largest amounts are given.", "doses": [{"dose": "MoI4", "gases_given_off_less_taken_up": {"MoI4(g)": -8.2, "SiI4(g)": 4.3, "SiI2(g)": 4.0}, "left_after_its_purge": {"SiI3*": 2.5, "MoI3*": 2.1, "MoI2*": 0.35, "SiI2*": 0.067}, "change_in_solids": {"MoSi2(s)": 1.4, "Mo5Si3(s)": 1.3}}, {"dose": "SiH4", "gases_given_off_less_taken_up": {"H2(g)": 53, "SiH4(g)": -27, "SiI4(g)": 1.7, "SiI2(g)": 0.41}, "left_after_its_purge": {"Si*": 18, "MoI3*": 2.2, "MoI2*": 0.21}, "change_in_solids": {"MoSi2(s)": 6.8, "Mo5Si3(s)": -1.3}}]}, "simulated_window_up_to_400_°C": {"rev-vdW-DF2": "none", "r²SCAN+rVV10": "none", "optB88-vdW": "none", "RPBE": "none", "agreement": "No functional has one.", "rev-vdW-DF2, if every adsorbate crowds every other": "none", "rev-vdW-DF2, if a metal atom can join or leave the film with one halogen, as at a kink": "none", "self-limited growth, without the window's other conditions": {"rev-vdW-DF2": "50 to 200 °C", "r²SCAN+rVV10": "125 to 275 °C", "optB88-vdW": "50 to 225 °C", "RPBE": "75 to 150 °C"}}}